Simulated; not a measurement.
{"material": "amorphous Sb₅₄Ge₇Te₂₅Se₁₄", "nominal_atomic_percent": {"Ge": 7.0, "Sb": 54.0, "Se": 14.0, "Te": 25.0}, "how_its_cells_were_made": "A learned potential (a NEP) cooled 6 melts of about 100 atoms (starting temperature 1200 K) at 0.7 to 6.3 K/ps, under 0.3 GPa, and another, PET-MAD, annealed them. VASP, in r²SCAN+rVV10 without spin, then relaxed each glass's atoms and volume at 0 K. The melts were cooled under a load, which was chosen to bring six trial glasses near their measured densities. So fast a quench leaves more disorder than a real glass has, and the composition may really crystallise or unmix.", "cell": "Number 3 of 6. One cell's values scatter about the glass's.", "atoms_in_the_cell": {"Ge": 7, "Sb": 54, "Se": 14, "Te": 25}, "structure": {"method": "A learned potential's quench, last relaxed in r²SCAN+rVV10 by our DFT code.", "cubic_cell_side_angstrom": 14.745, "positions_angstrom": {"Ge": [[10.97, 8.89, 0.1], [5.7, 10.85, 8.53], [10.45, 7.82, 3.94], [11.4, 0.18, 12.45], [8.04, 0.41, 4.66], [13.06, 5.26, 9.92], [12.78, 8.91, 1.83]], "Sb": [[4.41, 13.78, 6.44], [7.54, 1.88, 1.76], [14.23, 10.86, 10.08], [9.55, 10.71, 13.23], [7.59, 13.12, 13.13], [3.19, 10.05, 13.94], [6.42, 13.48, 8.44], [1.47, 0.07, 9.96], [13.48, 13.63, 10.1], [2.27, 3.95, 1.27], [11.08, 2.06, 9.4], [9.21, 11.59, 9.27], [2.32, 8.98, 1.83], [11.81, 1.63, 4.11], [4.07, 4.26, 10.72], [11.42, 4.09, 11.69], [9.12, 7.63, 1.62], [8.31, 2.49, 12.39], [9.33, 13.92, 0.72], [4.07, 10.54, 10.66], [1.44, 7.83, 8.53], [11.93, 14.28, 7.74], [0.36, 10.46, 13.46], [6.66, 3.41, 7.65], [5.7, 10.87, 3.56], [13.71, 6.36, 2.36], [0.35, 14.07, 2.09], [0.11, 3.3, 3.27], [1.98, 1.06, 3.72], [3.37, 14.07, 13.68], [1.99, 10.65, 8.64], [1.56, 11.56, 5.22], [12.48, 5.28, 14.59], [7.4, 9.0, 12.01], [6.21, 1.34, 14.01], [0.57, 3.9, 13.25], [2.68, 1.93, 12.43], [13.89, 0.38, 5.74], [4.56, 3.76, 13.71], [9.27, 6.74, 11.61], [2.81, 7.27, 6.08], [2.59, 3.12, 6.71], [6.31, 4.54, 2.23], [0.95, 5.42, 10.74], [3.16, 7.31, 13.08], [7.86, 5.19, 13.6], [10.69, 11.78, 6.74], [10.34, 5.47, 7.26], [6.53, 7.31, 5.81], [9.77, 4.93, 0.99], [12.73, 3.73, 7.74], [13.74, 7.91, 6.92], [13.76, 12.71, 4.21], [6.29, 11.09, 0.7]], "Se": [[7.68, 9.49, 8.86], [6.43, 14.52, 2.78], [10.25, 1.76, 14.05], [10.89, 10.57, 10.94], [11.91, 9.77, 3.89], [1.19, 6.75, 0.85], [14.71, 10.41, 1.41], [11.73, 5.97, 4.68], [2.02, 14.09, 7.48], [4.76, 9.97, 6.55], [0.85, 7.77, 11.97], [12.16, 7.48, 13.29], [4.08, 4.94, 7.81], [3.12, 1.4, 1.37]], "Te": [[0.86, 2.72, 8.97], [0.68, 13.25, 13.06], [13.42, 10.72, 7.37], [0.84, 8.84, 4.58], [0.77, 5.26, 5.71], [5.89, 2.09, 10.07], [13.49, 2.11, 11.98], [11.82, 13.05, 14.37], [9.0, 14.41, 11.1], [8.06, 5.71, 9.26], [5.32, 8.1, 3.3], [5.29, 1.62, 5.76], [13.23, 1.44, 1.59], [8.88, 11.22, 1.84], [11.83, 7.45, 9.1], [6.29, 8.35, 14.57], [4.28, 13.39, 10.98], [3.11, 11.96, 2.82], [3.87, 4.58, 3.57], [7.8, 12.79, 6.03], [8.92, 8.83, 5.8], [4.96, 7.11, 10.77], [9.35, 2.33, 7.09], [7.77, 4.94, 4.66], [10.45, 13.97, 3.75]]}}, "density": {"method": "The volume that VASP's r²SCAN+rVV10 gave after the learned potential's quench.", "known_error": "It was about 4% under the measured density in 32 chalcogenide glasses and films.", "g_per_cm3": 5.89}, "thermal_conductivity": {"method": "Calculated by the harmonic theory of Allen and Feldman, in r²SCAN+rVV10 without spin, by our plane-wave PAW DFT code. That relaxed the cell's atoms again at its volume, to 0.003 eV/Å, and found its force constants by perturbation theory, at 300 eV and Γ. They were interpolated to 4×4×4 wavevectors. The long-ranged forces of the Born charges are left out in this cell, where the filled and empty levels at that k-point, which may be a defect's, lie within 0.5 eV, and the levels there are smeared by 0.05 eV. A mode's diffusivity sums its couplings to the others by the heat flux, and we gave that sum's delta function a Gaussian's standard deviation of 0.29 meV, which is four spacings of the lower half of the modes. The modes have Bose–Einstein statistics, and the structure is frozen at every temperature. Anharmonicity, the long free paths of sound waves, any electrons' heat and a film's interfaces are left out.", "known_error": "It usually reads low, and it failed its check on changes. For about 35 chalcogenide glasses and films at room temperature, it gave a median of about 0.75 of the measured value, and 0.6 to 1.15 for eight in ten. Most bulk selenides read about 0.7, as did Ge₂Sb₂Te₅, the best-measured film, while one laboratory's films and two Te-rich glasses mostly read high. It followed the changes among bulk Ge–Ga–Se glasses, but among like tellurides it did worse than assuming none. Other temperatures are unchecked, and many such glasses soften or crystallise below 600 K.", "at_300_k_w_per_m_k": 0.176, "along_x_y_and_z_at_300_k_w_per_m_k": [0.186, 0.168, 0.173], "by_temperature_w_per_m_k": {"100 K": 0.164, "150 K": 0.171, "200 K": 0.174, "250 K": 0.175, "300 K": 0.176, "400 K": 0.176, "500 K": 0.177, "600 K": 0.177}}, "notes_on_the_results": {"remarks": ["4 of the 6 melts showed Bragg peaks at first, and ended amorphous only when cooled again, faster."]}, "run_times": ["r²SCAN+rVV10 relaxation, perturbation theory and Allen–Feldman sums in our DFT code (100 atoms): 2,889 s on 16 vCPUs (AMD EPYC)."]}